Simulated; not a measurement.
{"fragment": "AlH3I", "formula": "AlH3I", "face": "η₂-CuAl(001)", "about": "Part of a network of reactions for the thermal atomic layer deposition of CuAl on itself. The slab was cut from the crystal at rev-vdW-DF2's lattice (a = 12.064, b = 4.085, c = 6.914 Å), and is 11.3 Å thick, with its lowest 70% of atoms held and Al and Cu outermost. That cell is monoclinic, with β = 124.9°. In rev-vdW-DF2 it had the lowest surface energy of 43 endings of 6 low-index faces that aren't polar, each in its smallest cell, at chemical potentials midway between those of the film's equilibria with its two neighbouring solids. In rev-vdW-DF2's tests of this slab with Cl, CO and an adatom, a finer k-mesh than the energies' moved an energy of adsorption by up to 0.02 eV (1.6%), a wider cell (where the site was the same) by 0.01 eV (1.1%), and more held layers by 0.05 eV (3.6%), where the percentages are of those energies' mean size. The film is taken to be this form of the crystal, though it may grow in another, or be amorphous.", "method": "Plane-wave PAW DFT. rev-vdW-DF2 made the structures and vibrations, from starts that learned potentials proposed, and r²SCAN+rVV10, optB88-vdW and RPBE are single points on those structures. optB88-vdW is close kin to rev-vdW-DF2, so their agreement shows little, and RPBE has no dispersion, so it binds large fragments too weakly. A star marks what is adsorbed. Each fragment is alone in its cell on a clean face, where a film that grows is crowded and rough. Energies are electronic, with no zero-point energy unless they say so. The slab is Al60Cu55, with its lowest 80 atoms held, in a cell of 1.23 nm² by 27.5 Å, with a dipole correction. Its k-mesh is 2×2 shifted for structures and 3×3 shifted for energies, which are extrapolated from a Gaussian smearing of 0.2 eV. Each energy had a search for lower electronic states. rev-vdW-DF2's also tested for a magnet, and the other methods have spin only where it found one. Free molecules and solids were relaxed in rev-vdW-DF2 too, in cells and meshes of their own, and each method has one cutoff for them and the slab. Atoms count as bonded within 1.22 times the sum of their covalent radii plus 0.1 Å, and hollows of different stacking aren't told apart. Wavenumbers are with the slab held still, so by the reduced mass the stretch of a bond to one of its atoms is too low, by up to about half where that atom is much the lighter.", "search": "The learned potential PET-MAD relaxed 40 starts, which were made by docking it at random sites. It then tried 16 changes to the lowest. Another learned potential relaxed 96 more starts. DFT relaxed 5 of the proposed structures.", "known_errors": ["Against 9 binding energies of H, O and small molecules on Ru, Rh and Ir, derived from measurements, the mean absolute error was 0.33 eV (29% of the mean size) in rev-vdW-DF2, 0.49 (43%) in r²SCAN+rVV10, 0.33 (29%) in optB88-vdW and 0.29 (25%) in RPBE. In rev-vdW-DF2, all of them were too strong. RPBE's error is mostly that of NH₃ and two alkanes, which it binds too weakly or not at all. In rev-vdW-DF2, 7 differences between them of over 0.2 eV (0.61 on average) were 25% off, and 100% had the right sign. So rev-vdW-DF2 missed our pass mark (0.2 eV and 25%, with differences under 50% off and 85% right in sign). Trends between faces are barely tested. No measured case had a halogen, a precursor or a large ligand, or was on Mo or a compound.", "In all 26 whole reactions that were checked against tabulated enthalpies (of metal halides, carbonyls and RuO₄), all four methods put the way from the gaseous precursor to the film too far uphill, by a mean 1.6 to 1.9 eV a molecule (47% to 57% of the mean size). Their spread doesn't show this error, and how it's shared among the steps is unknown.", "A random 75 early fragments were searched again, about three times as hard and from another seed. In rev-vdW-DF2 that found a state over 0.1 eV lower (3% of a mean formation energy) in 6 of them, by at most 0.8 eV. The larger ones among them had had about 50 to 65 starts on PET-MAD, where later ones have 112."], "first_starts_that_became_something_else_on_PET-MAD": {"AlH3* + I*": 5, "AlH2I* + H*": 4, "AlHI* + 2 H*": 1}, "formation_energy_eV": {"reaction": "Al(solid) + HI(g) + H2(g) → AlH3I*", "rev-vdW-DF2": -2.71, "r²SCAN+rVV10": -2.99, "optB88-vdW": -2.95, "RPBE": -2.13, "range": "0.86 eV, 32% of their mean size (0.28 eV without RPBE)", "signs": "agree"}, "in_rev-vdW-DF2": {"bonded": "Al to 3 Al and 2 Cu; H to 1 Al (×3)", "bonds_to_the_slab_Å": {"Al1–Cu(s)": [2.61, 2.91], "Al1–Al(s)": [2.7, 2.7, 3.02], "H2–Al(s)": [1.75], "H3–Al(s)": [1.69], "H4–Al(s)": [1.69]}, "own_bonds_Å": {"Al1–H2": 1.73, "Al1–H3": 1.83, "Al1–H4": 1.83, "Al1–I5": 2.53}, "bader_charge_e": -1.18, "bader_charges_e": {"Al1": 1.98, "H2": -0.8, "H3": -0.84, "H4": -0.84, "I5": -0.69}, "work_function_eV": {"clean": 4.09, "with_it": 4.81}, "d_band_centre_of_the_bonded_atoms_when_clean_eV": -3.59, "largest_move_of_a_slab_atom_Å": 0.33, "wavenumbers_cm-1": "18 31 71 200 226 347 545 635 706 1004 1008 1045 1382 1452 1538", "poses_and_their_eV_above_it_on_the_structures_mesh": [["Al to 3 Al and 2 Cu; H to 1 Al (×3)", 0.0], ["Al to 2 Al and 1 Cu; H to 1 Al (×2); I to 1 Al", 0.16], ["Al to 3 Al and 2 Cu; H to 1 Al (×2); H to 1 Cu; I to 1 Al", 0.21], ["Al to 3 Al and 2 Cu; H to 1 Al (×2); H to 1 Cu; I to 1 Al", 0.26]], "structure_Å": "Al1 0.00 0.00 1.72; H2 0.88 1.49 1.65; H3 1.66 -0.77 1.65; H4 -1.47 1.09 1.65; I5 -0.52 -0.89 4.02; Cu(s) 0.12 0.21 -1.19; Al(s) 1.29 2.19 0.09; Cu(s) -0.97 -1.65 -0.06; Al(s) -2.08 0.65 0.13; Al(s) 1.58 -1.51 0.13"}, "run_times": ["a search for a fragment's poses with the learned potential PET-MAD (120 atoms): 238 s on 16 vCPUs (Intel Xeon).", "relaxations with a learned potential, and not DFT (120 atoms): 14 s on one shared H100.", "rev-vdW-DF2 relaxation of a slab, 6 runs (115 to 120 atoms): 107 to 161 s each on 16 vCPUs (AMD EPYC, Intel Xeon).", "rev-vdW-DF2 single point on a slab, with a search for lower electronic states, 3 runs (115 to 120 atoms): 61 to 803 s each on 16 vCPUs (Intel Xeon).", "r²SCAN+rVV10 single point on a slab, with a search for lower electronic states, 2 runs (115 to 120 atoms): 171 to 214 s each on 16 vCPUs (AMD EPYC).", "optB88-vdW single point on a slab, with a search for lower electronic states, 2 runs (115 to 120 atoms): 50 to 266 s each on 16 vCPUs (AMD EPYC, Intel Xeon).", "RPBE single point on a slab, with a search for lower electronic states, 2 runs (115 to 120 atoms): 43 to 57 s each on 16 vCPUs (AMD EPYC).", "rev-vdW-DF2 force constants of an adsorbate by finite differences in the DFT code (120 atoms): 537 s on 16 vCPUs (AMD EPYC)."]}